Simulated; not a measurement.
{"series": "A molecule breaks one of a surface atom's bonds (the etchant: H₂O; the proton's relay: none; the surface: Ge(110), with one H on each top Ge atom; the site: 1; the atom's end groups: F₂; the atom's bonds to the solid: 2; the earlier steps: 1 × HF; the kind of bond: one to the solid)", "what_changes": "the bond", "about": "These values are gathered from the members' own records, and the series may have further members that aren't given here. A pair of members is compared in the methods that have both. The methods disagree on it if two put it in opposite orders, each by more than any stated margin, and it's otherwise too close to tell if one is within that margin. Signs are counted likewise. A percentage is null where the mean size is within the margin. Agreement between methods doesn't show that they're right.", "quantities": [{"quantity": "the adsorption energy, in eV", "methods_and_checks": ["Plane-wave PAW DFT on slabs in VASP 6.6.1, with no zero-point terms. A learned potential proposed the structures, r²SCAN+rVV10 converged them, and any other method is a single point on those. Where 17 saddles from the same search were set against experiments, mostly for small molecules on silicon and metals, r²SCAN+rVV10's energy from the gas was off by 0.38 eV on average (70% of their mean size), and too low in 16. Against seven measured activation energies of eliminations from silanes, halodisilanes and germanes in the gas, r²SCAN+rVV10 with zero-point terms was off by 0.18 eV on average (8%), and missed our mark on the changes between like reactions (0.28 eV off, or about 100% of their mean size). On those molecules ωB97M-V (7%) and CCSD(T) (5%) met our marks. The highest step of one atom's removal didn't predict the measured activation energies of eight whole etches of Si and SiO₂, and missed our mark. Three of those, all by halogens or their atoms, had a stage for which no path to a stable product was found, and the other five were off by 0.8 eV on average (about 80%). These checks, and any counts of repeated searches, are from calculations in our DFT code, another code. The quickest 26 of 28 steps that were searched afresh in both codes had the same sort of outcome, though in one a search found only a part of the path. Their r²SCAN+rVV10 barriers and other energies differed by a mean 0.018 eV (under 2%), and by at most 0.05 eV but for two reaction energies (0.13 and 0.28 eV), whose searches probably found different products. The other 2 weren't compared. RPBE has no dispersion term, so can put a state that dispersion binds, as it does a large adsorbed molecule, far too high. The methods' agreement is therefore also counted without it. A value “on a cluster” is a hybrid's on the slab, corrected to the named method on a cluster that is cut from it, and so isn't independent of that hybrid's."], "members": [{"member": "to *Ge (a back bond)", "note": "Its own record lists a doubt. Earlier steps pressed their atoms into a tight place, and the value includes the relief of any strain there.", "r²SCAN+rVV10": -0.29, "HSE06-D3(BJ)": -0.25, "rev-vdW-DF2": -0.21, "RPBE": 0.06, "ωB97M-V on a cluster": -0.19}, {"member": "to *GeH (a chain bond)", "note": "Earlier steps pressed their atoms into a tight place, and the value includes the relief of any strain there.", "r²SCAN+rVV10": -0.33, "HSE06-D3(BJ)": -0.27, "rev-vdW-DF2": -0.28, "RPBE": -0.04, "ωB97M-V on a cluster": -0.3}], "agreement": {"margin": 0.03, "all methods but RPBE and ωB97M-V on a cluster": {"on_each_member's_sign": {"agree": 2, "disagree": 0}, "on_each_pair's_order": {"agree": 0, "disagree": 0, "too_close_to_tell": 1}}, "all methods": {"on_each_member's_sign": {"agree": 1, "disagree": 1}, "on_each_pair's_order": {"agree": 0, "disagree": 0, "too_close_to_tell": 1}}, "HSE06-D3(BJ) against r²SCAN+rVV10": {"on_each_member's_sign": {"agree": 2, "disagree": 0}, "on_each_pair's_order": {"agree": 0, "disagree": 0, "too_close_to_tell": 1}, "mean_difference": 0.05, "mean_absolute_difference_as_percent_of_the_mean_size": 16.1, "mean_absolute_difference_in_changes_between_members_as_percent_of_their_mean_size": 50.0}, "rev-vdW-DF2 against r²SCAN+rVV10": {"on_each_member's_sign": {"agree": 2, "disagree": 0}, "on_each_pair's_order": {"agree": 1, "disagree": 0}, "mean_difference": 0.065, "mean_absolute_difference_as_percent_of_the_mean_size": 21.0, "mean_absolute_difference_in_changes_between_members_as_percent_of_their_mean_size": 75.0}, "RPBE against r²SCAN+rVV10": {"on_each_member's_sign": {"agree": 1, "disagree": 1}, "on_each_pair's_order": {"agree": 1, "disagree": 0}, "mean_difference": 0.32, "mean_absolute_difference_as_percent_of_the_mean_size": 103.2, "mean_absolute_difference_in_changes_between_members_as_percent_of_their_mean_size": 150.0}, "ωB97M-V on a cluster against r²SCAN+rVV10": {"on_each_member's_sign": {"agree": 2, "disagree": 0}, "on_each_pair's_order": {"agree": 1, "disagree": 0}, "mean_difference": 0.065, "mean_absolute_difference_as_percent_of_the_mean_size": 21.0, "mean_absolute_difference_in_changes_between_members_as_percent_of_their_mean_size": 175.0}}}, {"quantity": "the reaction energy, in eV", "methods_and_checks": ["Plane-wave PAW DFT on slabs in VASP 6.6.1, with no zero-point terms. A learned potential proposed the structures, r²SCAN+rVV10 converged them, and any other method is a single point on those. Where 17 saddles from the same search were set against experiments, mostly for small molecules on silicon and metals, r²SCAN+rVV10's energy from the gas was off by 0.38 eV on average (70% of their mean size), and too low in 16. Against seven measured activation energies of eliminations from silanes, halodisilanes and germanes in the gas, r²SCAN+rVV10 with zero-point terms was off by 0.18 eV on average (8%), and missed our mark on the changes between like reactions (0.28 eV off, or about 100% of their mean size). On those molecules ωB97M-V (7%) and CCSD(T) (5%) met our marks. The highest step of one atom's removal didn't predict the measured activation energies of eight whole etches of Si and SiO₂, and missed our mark. Three of those, all by halogens or their atoms, had a stage for which no path to a stable product was found, and the other five were off by 0.8 eV on average (about 80%). These checks, and any counts of repeated searches, are from calculations in our DFT code, another code. The quickest 26 of 28 steps that were searched afresh in both codes had the same sort of outcome, though in one a search found only a part of the path. Their r²SCAN+rVV10 barriers and other energies differed by a mean 0.018 eV (under 2%), and by at most 0.05 eV but for two reaction energies (0.13 and 0.28 eV), whose searches probably found different products. The other 2 weren't compared. RPBE has no dispersion term, so can put a state that dispersion binds, as it does a large adsorbed molecule, far too high. The methods' agreement is therefore also counted without it. A value “on a cluster” is a hybrid's on the slab, corrected to the named method on a cluster that is cut from it, and so isn't independent of that hybrid's."], "members": [{"member": "to *Ge (a back bond)", "note": "Its own record lists a doubt. Earlier steps pressed their atoms into a tight place, and the value includes the relief of any strain there.", "r²SCAN+rVV10": -0.26, "HSE06-D3(BJ)": -0.19, "rev-vdW-DF2": -0.2, "RPBE": -0.21, "ωB97M-V on a cluster": -0.29}, {"member": "to *GeH (a chain bond)", "note": "Earlier steps pressed their atoms into a tight place, and the value includes the relief of any strain there.", "r²SCAN+rVV10": 0.31, "HSE06-D3(BJ)": 0.46, "rev-vdW-DF2": 0.43, "RPBE": 1.0, "ωB97M-V on a cluster": 0.34}], "agreement": {"margin": 0.03, "all methods but RPBE and ωB97M-V on a cluster": {"on_each_member's_sign": {"agree": 2, "disagree": 0}, "on_each_pair's_order": {"agree": 1, "disagree": 0}}, "all methods": {"on_each_member's_sign": {"agree": 2, "disagree": 0}, "on_each_pair's_order": {"agree": 1, "disagree": 0}}, "HSE06-D3(BJ) against r²SCAN+rVV10": {"on_each_member's_sign": {"agree": 2, "disagree": 0}, "on_each_pair's_order": {"agree": 1, "disagree": 0}, "mean_difference": 0.11, "mean_absolute_difference_as_percent_of_the_mean_size": 38.6, "mean_absolute_difference_in_changes_between_members_as_percent_of_their_mean_size": 14.0}, "rev-vdW-DF2 against r²SCAN+rVV10": {"on_each_member's_sign": {"agree": 2, "disagree": 0}, "on_each_pair's_order": {"agree": 1, "disagree": 0}, "mean_difference": 0.09, "mean_absolute_difference_as_percent_of_the_mean_size": 31.6, "mean_absolute_difference_in_changes_between_members_as_percent_of_their_mean_size": 10.5}, "RPBE against r²SCAN+rVV10": {"on_each_member's_sign": {"agree": 2, "disagree": 0}, "on_each_pair's_order": {"agree": 1, "disagree": 0}, "mean_difference": 0.37, "mean_absolute_difference_as_percent_of_the_mean_size": 129.8, "mean_absolute_difference_in_changes_between_members_as_percent_of_their_mean_size": 112.3}, "ωB97M-V on a cluster against r²SCAN+rVV10": {"on_each_member's_sign": {"agree": 2, "disagree": 0}, "on_each_pair's_order": {"agree": 1, "disagree": 0}, "mean_difference": 0.0, "mean_absolute_difference_as_percent_of_the_mean_size": 10.5, "mean_absolute_difference_in_changes_between_members_as_percent_of_their_mean_size": 10.5}}}]}